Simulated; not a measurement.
{"formula": "BaSi4O9", "space_group": "P321", "property": "relaxed structure and formation energy", "method": {"name": "r²SCAN", "program": "dft", "known_error": "On oxides and halides in our tests, it missed measured formation enthalpies by 0.07 eV per atom and volumes by 1% on average. Its competing phases and elements may have used one too. Put on one zero, their energies agreed within 0.13 meV per atom in nine of ten, but about one magnetic run in fifty ended in another state."}, "notes": ["A learned potential took the relaxation's first steps, and DFT finished it. No distortion of lower symmetry was looked for, except any that an order of spins or orbitals brings, so the crystal may be unstable against one.", "The hull is built from a list of measured and predicted phases of these elements, in the same method. Most of those were relaxed by a learned potential and then loosely by DFT, which in a few left the potential's cell as it was.", "A label such as Si1 counts that element's sites, in the structure's order.", "The measured crystal that matches it was made under high pressure, and may be only metastable at normal pressure.", "The formation energy is relative to bcc Ba, diamond Si and O₂ molecules.", "A real form can lie above another if it is made at high pressure or temperature. DFT can also misrank two forms, as r²SCAN puts rutile above anatase, and hcp Co above bcc.", "The gap in r²SCAN is typically 20 to 30% too narrow, by our tests."], "values": {"formation_energy_eV_per_atom": -3.08, "energy_above_hull_meV_per_atom": 30, "cohesive_energy_eV_per_atom": 6.39, "band_gap_eV": 5.32, "gap_is_direct": true, "least_direct_gap_eV": 5.32, "density_g_per_cm3": 3.98, "volume_Å3_per_atom": 11.74, "magnetic_order": "none", "dimensions_of_bonding": 3, "is_polar": false, "nearest_neighbours_Å": {"Si–O": 1.61, "Ba–O": 2.74}, "neighbours": {"Ba": "10 O at 2.74 to 3.14 Å", "Si1": "6 O at 1.80 Å [SiO₆ octahedron]", "Si2": "6 O at 1.77 Å [SiO₆ octahedron]", "Si3 and Si4": "4 O at 1.61 to 1.66 Å [SiO₄ tetrahedron, angles 98 to 121°]", "O1": "2 Si at 1.65 Å (130° apart) and 2 Ba at 3.14 Å", "O2, O3, O4 and O5": "2 Si at 1.61 to 1.80 Å (125 to 132° apart) and 1 Ba at 2.74 to 2.98 Å"}, "shortest_distances_of_other_pairs_Å": {"Si–Si": 2.97, "Ba–Si": 3.72}, "lowest_mixture_of_other_formulas": [{"formula": "BaSi2O5", "space_group": "Pnma", "share_of_atoms": 0.571, "formation_energy_eV_per_atom": -3.175, "structure_is_from": "the Materials Project"}, {"formula": "SiO2", "space_group": "P3_221", "share_of_atoms": 0.429, "formation_energy_eV_per_atom": -3.021, "structure_is_from": "the Materials Project"}], "energy_above_that_mixture_meV_per_atom": 30}, "structure": {"cell": {"a": 11.266, "c": 4.487}, "sites": [["Ba", "3e", 0.3343, 0, 0], ["Si", "1a", 0, 0, 0], ["Si", "2d", "1/3", "2/3", 0.9032], ["Si", "3f", 0.8188, 0, 0.5], ["Si", "6g", 0.1477, 0.6649, 0.4125], ["O", "3f", 0.5289, 0, 0.5], ["O", "6g", 0.0713, 0.1491, 0.7657], ["O", "6g", 0.1114, 0.7863, 0.33], ["O", "6g", 0.186, 0.6018, 0.1308], ["O", "6g", 0.2586, 0.7406, 0.6759]], "relaxed_in": "r²SCAN", "before_relaxation": {"source": "a measured one from the Crystallography Open Database", "space_group": "P3", "cell": {"a": 11.247, "c": 4.485}, "sites": [["Ba", "3d", 0, 0.3344, 0], ["Si", "1a", 0, 0, 0.0027], ["Si", "1b", "1/3", "2/3", 0.9055], ["Si", "1c", "2/3", "1/3", 0.1012], ["Si", "3d", 0.0004, 0.8194, 0.5012], ["Si", "3d", 0.1475, 0.6647, 0.4148], ["Si", "3d", 0.4826, 0.3355, 0.5911], ["O", "3d", 0.0714, 0.1494, 0.7694], ["O", "3d", 0.1109, 0.7859, 0.3338], ["O", "3d", 0.1494, 0.0707, 0.2373], ["O", "3d", 0.1865, 0.6016, 0.1324], ["O", "3d", 0.2591, 0.5186, 0.6779], ["O", "3d", 0.3252, 0.2132, 0.675], ["O", "3d", 0.4713, 0.4713, 0.5048], ["O", "3d", 0.5174, 0.2588, 0.3279], ["O", "3d", 0.5831, 0.3973, 0.872]]}}, "measured": ["Measured at an unlisted temperature, in space group P3: a = 11.247 Å and c = 4.485 Å (Hazen et al., American Mineralogist 84, 987, 1999; COD 9002181). That crystal was made under high pressure. The relaxed volume is 0.4% larger. The relaxed crystal is more symmetric than the measured one: its atoms are displaced by up to 0.01 Å."], "notes_on_the_results": {"notes": ["The crystal's relaxation began in space group P3 with 42 atoms in the primitive cell, and ended within 0.03 Å of the higher symmetry of space group P321.", "Through its 10 O, Ba shares edges with 5 Si, and corners with 2 Ba and 10 Si. Through their 6 O, Si1 and Si2 each share edges with 3 Ba, and corners with 6 Si (Si–O–Si 125 to 132°). Through its 4 O, Si3 shares corners with 4 Ba and 4 Si (Si–O–Si 125 to 127°). Through its 4 O, Si4 shares an edge with 1 Ba, and corners with 3 Ba and 4 Si (Si–O–Si 127 to 132°).", "Another structure of this formula, one from the Materials Project in space group P-6c2, lies 21 meV per atom below the crystal. That structure has a formation energy of −3.101 eV per atom and 12.3 Å³ per atom, and is listed with 28 atoms in its primitive cell. On its own mesh of k-points, that structure's gap is 5.0 eV in r²SCAN. The Materials Project or the COD lists a sample in that space group.", "No moments survive from a start with parallel spins.", "The band gap is direct, at Γ."]}, "run_times": {"relaxation_and_ground_state": ["The learned potential PET-MAD, first guess at the structure, which DFT may not use (42 atoms): 15 s on 4 vCPUs (Intel Xeon).", "r²SCAN single point, 2 runs (42 atoms): 13 s (20 k-points, spin-polarised) and 19 s (108 k-points) on 16 vCPUs (AMD EPYC).", "r²SCAN relaxation (42 atoms, 20 k-points, 7 steps): 14 s on 16 vCPUs (AMD EPYC).", "r²SCAN single point with band energies (42 atoms, 20 k-points, bands at 43 k-points): 28 s on 16 vCPUs (AMD EPYC).", "r²SCAN single point with band energies (42 atoms, 20 k-points, bands at 4 k-points): 26 s on 4 vCPUs (AMD EPYC).", "Together these used 22 vCPU-minutes."]}}